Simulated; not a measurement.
{"material": "amorphous SiO₂/largely crystalline HfO₂ with an oxide layer of 50% Mo and 50% Y", "family": "dipole layers between amorphous silica and largely crystalline hafnia", "design": {"dopant": "Y", "codopant": "Mo", "share": 50}, "added_cations_1e14_per_cm2": {"Mo": 3.63, "Y": 3.63}, "method": "Learned potentials made this structure. NEP89 quenched the two films, and PET-MAD relaxed them, and then, with every mass set to 25 u, melted the middle of the stack at 5000 K, held it at 3200 K for 4.5 ps, cooled it to 1400 K in 9 ps and then to 100 K, and relaxed it. r²SCAN at 500 eV (PAW, Γ point, dipole correction) then relaxed it for up to 12 steps, towards 0.12 eV/Å. Atoms tagged 0 stayed where the potentials put them, and those tagged 2 moved as one body. The undoped stacks' and crystalline oxides' values were calculated beforehand in the DFT code, with the same PAW files. A threshold shift is the vacuum step of a blank, which is the same stack with a layer of HfO₂, less this stack's.", "check_against_measurements": "This method missed its check: for six elements, differences between mean shifts were 0.32 V off, where 0.25 was allowed and predicting no change gives 0.44. That supports a large change's direction, and not its size. The other quantities are unchecked. No measured shift was compared for Mo. Measured with Y alone, in other stacks: −0.14 V for 0.1 nm of its oxide, and −0.22 V for 0.7 nm (Zheng et al., IEEE Transactions on Electron Devices, 2022).", "limits": "There is no silicon channel, gate metal or fixed charge, and the layer was put at the interface by hand. The potentials have no explicit long-range electrostatics. PET-MAD's energies favour large dipoles more than r²SCAN's do, so it probably exaggerates differences between layers. The slab's free faces can set its gap. The melt's height is fixed by an assumed volume for each oxide, which the added thickness mostly repeats.", "note": "This is one small glass. Its step scatters from glass to glass by 0.6 to 1.2 V, depending on the layer, so only the mean of many is a prediction. A state's shares are as the DFT code divides it among the atoms, and another division would give other shares.", "zero_of_the_shifts": "The blank only adds HfO₂ to HfO₂, which should shift nothing, yet its vacuum step lies 0.26 ± 0.05 V from that of the stack with no layer, for an unknown cause. So the zero of these shifts is unsure by about that much, and those from the blank were mostly more negative than the measured ones. This layer's mean shift is negative from the blank and positive from the stack with no layer, so the calculation doesn't show which way it moves a threshold.", "threshold_shift_of_all_cells_V": {"mean": -0.226, "standard_error": 0.074, "cells": 128, "mean_from_the_stack_with_no_layer": 0.039}, "r2SCAN": {"vacuum_step_hafnia_less_silica_eV": -1.5, "slab_gap_eV": 3.012, "highest_filled_state_shares": {"Si": 0.01, "O": 0.95, "Hf": 0.02, "Y": 0.02, "Mo": 0.01}, "lowest_empty_state_shares": {"Si": 0.0, "O": 0.4, "Hf": 0.02, "Y": 0.02, "Mo": 0.57}, "threshold_shift_V": -0.582, "largest_force_left_eV_per_angstrom": 0.615, "dopants": {"Mo": {"effective_coordination_number": 4.02, "oxygen_bond_angstrom": 1.785, "share_of_its_oxygens_on_Si": 0.0, "share_of_its_oxygens_on_Hf": 0.47}, "Y": {"effective_coordination_number": 5.41, "oxygen_bond_angstrom": 2.274, "share_of_its_oxygens_on_Si": 0.25, "share_of_its_oxygens_on_Hf": 0.46}}, "Si_O_Si_bridges": 46, "oxygens_on_one_Si": 4, "O_O_bonds": 0}, "structure_from_the_learned_potentials": {"cell_angstrom": [10.5, 10.5, 30.0], "elements": "Si Si Si O O Si O Si O O O O O Si O Si O Si O O O Si O O Si O O O O O Si Si Si O Si Si O Si O O O O Si O Si O O O O O Si Si O O O Si Si O O O Si O O Si O O O O O O O O Hf O O O Hf O O O O O O O O O O O Hf Hf O O O O Hf O Hf Hf Hf Hf Hf O O O O Hf O Hf O Hf Hf O O O O Hf O O Hf O Hf Hf Hf O O Hf Hf O Hf Hf O O O O Hf O O O O O O O O O O Y Y O Mo O Mo O O O Y O O O Mo O O O O Mo O Y O O O O", "tags": "10000010011110101010001000001111110011000001101000111111111011110110100012221221221222211111122111212121121212221121112221122111221221211122122111111111111111111111111111", "positions_angstrom": [[4.598, 5.953, 11.795], [4.351, 6.326, 8.766], [2.448, 8.462, 7.917], [2.838, 4.144, 6.077], [7.627, 9.33, 5.219], [5.653, 1.527, 7.667], [5.124, 0.774, 8.996], [7.677, 0.293, 5.914], [6.146, 0.677, 6.347], [2.253, 10.058, 15.23], [8.055, 7.567, 12.348], [4.001, 6.212, 10.323], [4.61, 7.354, 12.568], [7.079, 5.138, 6.02], [8.752, 10.267, 11.856], [1.261, 4.443, 6.327], [2.265, 3.786, 10.262], [0.442, 7.311, 6.268], [4.612, 9.142, 10.569], [1.574, 8.473, 6.534], [0.241, 3.421, 5.526], [9.214, 2.897, 5.842], [8.808, 5.154, 11.967], [8.537, 1.519, 5.183], [8.112, 7.9, 5.85], [5.745, 7.101, 8.608], [7.882, 7.853, 7.47], [10.353, 6.924, 7.719], [10.114, 3.883, 10.064], [0.494, 1.151, 10.821], [0.301, 7.333, 9.317], [9.415, 1.072, 11.168], [7.645, 6.215, 11.5], [1.126, 6.037, 9.923], [7.291, 6.694, 8.46], [4.309, 4.074, 6.756], [6.285, 9.466, 12.503], [7.858, 9.21, 12.734], [3.362, 9.729, 8.265], [4.557, 2.524, 7.068], [8.149, 4.062, 5.458], [8.451, 0.153, 7.332], [8.473, 1.536, 8.2], [9.98, 7.728, 10.616], [4.005, 10.316, 9.626], [7.405, 5.312, 7.611], [1.402, 8.498, 9.136], [3.285, 7.091, 7.832], [7.002, 2.208, 8.27], [9.685, 7.836, 5.415], [4.797, 8.92, 12.18], [9.8, 3.899, 11.648], [7.856, 6.455, 9.924], [3.549, 4.823, 12.412], [9.198, 2.466, 12.061], [2.198, 9.474, 13.736], [1.86, 1.005, 11.659], [8.785, 1.19, 9.713], [1.356, 0.061, 12.849], [4.376, 4.826, 8.19], [2.315, 3.882, 11.887], [6.187, 5.544, 11.748], [2.385, 2.371, 12.412], [1.014, 4.488, 9.504], [0.984, 4.418, 7.947], [2.982, 0.617, 10.575], [3.66, 9.662, 13.008], [9.368, 2.627, 7.44], [8.387, 9.356, 14.221], [7.318, 6.586, 5.285], [1.026, 5.926, 5.689], [5.529, 4.662, 5.83], [1.418, 9.862, 20.693], [3.822, 6.386, 22.994], [6.309, 1.14, 24.754], [3.822, 9.886, 22.996], [6.548, 3.08, 20.699], [6.352, 6.387, 22.797], [1.104, 6.382, 22.818], [5.148, 4.704, 21.147], [6.308, 4.638, 24.751], [3.51, 1.132, 24.814], [5.467, 1.125, 21.08], [8.749, 8.134, 24.817], [1.064, 4.633, 24.774], [6.309, 8.143, 24.747], [9.079, 2.879, 23.002], [7.708, 7.065, 15.516], [6.509, 9.75, 20.693], [3.852, 8.111, 19.382], [5.13, 8.137, 21.089], [8.251, 2.35, 20.21], [8.117, 10.183, 19.68], [6.351, 9.893, 22.793], [2.361, 6.384, 24.397], [9.795, 5.638, 14.402], [1.246, 6.358, 20.642], [9.496, 1.119, 19.307], [10.196, 1.131, 23.297], [8.447, 8.808, 16.149], [7.602, 9.884, 24.382], [0.081, 4.947, 16.992], [1.106, 9.884, 22.816], [5.31, 9.887, 19.132], [0.393, 2.397, 15.6], [2.361, 2.882, 24.397], [10.232, 6.502, 19.275], [10.194, 4.631, 23.3], [5.341, 6.395, 19.085], [7.602, 6.384, 24.384], [2.361, 9.884, 24.398], [9.078, 9.882, 23.0], [10.468, 8.196, 21.204], [3.525, 2.968, 15.112], [6.354, 2.882, 22.794], [1.43, 2.884, 20.685], [0.297, 2.679, 19.058], [0.089, 9.812, 19.121], [7.602, 2.881, 24.383], [3.509, 8.134, 24.813], [4.94, 4.636, 23.278], [3.895, 4.623, 19.331], [6.474, 6.382, 20.728], [1.106, 2.878, 22.815], [3.824, 2.885, 22.998], [9.227, 8.272, 19.461], [4.03, 1.171, 19.454], [2.734, 6.406, 19.086], [4.939, 8.137, 23.276], [4.941, 1.136, 23.277], [2.603, 1.145, 20.937], [1.065, 8.135, 24.774], [8.748, 4.631, 24.815], [0.004, 4.562, 21.104], [10.195, 8.134, 23.299], [7.702, 7.963, 20.803], [0.017, 1.075, 21.128], [2.496, 4.632, 20.822], [1.065, 1.135, 24.774], [8.751, 1.13, 24.816], [7.908, 7.915, 17.992], [9.079, 6.383, 23.005], [3.508, 4.635, 24.812], [2.825, 9.886, 19.138], [6.982, 10.176, 16.878], [6.233, 6.332, 16.924], [0.055, 6.884, 12.586], [2.396, 5.61, 15.056], [9.472, 5.959, 16.094], [8.076, 5.138, 17.156], [5.222, 9.949, 16.78], [10.121, 7.631, 16.395], [9.695, 0.008, 16.485], [2.851, 2.842, 19.012], [9.372, 4.396, 18.959], [7.584, 4.856, 20.214], [5.256, 5.5, 14.909], [4.695, 8.238, 17.21], [9.307, 1.708, 16.026], [2.46, 8.095, 20.901], [1.511, 8.052, 13.468], [4.197, 4.867, 17.254], [8.715, 2.322, 17.622], [3.776, 4.718, 15.478], [5.067, 9.998, 15.114], [2.343, 1.443, 16.07], [4.161, 0.899, 17.313], [8.163, 1.922, 14.8], [0.769, 4.453, 12.315], [5.317, 2.939, 19.183]]}, "structure_after_r2SCAN": {"cell_angstrom": [10.5, 10.5, 30.0], "elements": "Si Si Si O O Si O Si O O O O O Si O Si O Si O O O Si O O Si O O O O O Si Si Si O Si Si O Si O O O O Si O Si O O O O O Si Si O O O Si Si O O O Si O O Si O O O O O O O O Hf O O O Hf O O O O O O O O O O O Hf Hf O O O O Hf O Hf Hf Hf Hf Hf O O O O Hf O Hf O Hf Hf O O O O Hf O O Hf O Hf Hf Hf O O Hf Hf O Hf Hf O O O O Hf O O O O O O O O O O Y Y O Mo O Mo O O O Y O O O Mo O O O O Mo O Y O O O O", "tags": "10000010011110101010001000001111110011000001101000111111111011110110100012221221221222211111122111212121121212221121112221122111221221211122122111111111111111111111111111", "positions_angstrom": [[4.576, 5.957, 11.782], [4.351, 6.326, 8.766], [2.448, 8.462, 7.917], [2.838, 4.144, 6.077], [7.627, 9.33, 5.219], [5.653, 1.527, 7.667], [5.118, 0.785, 8.997], [7.677, 0.293, 5.914], [6.146, 0.677, 6.347], [2.298, 9.992, 15.191], [8.056, 7.548, 12.371], [3.976, 6.232, 10.316], [4.606, 7.359, 12.558], [7.079, 5.138, 6.02], [8.766, 10.243, 11.846], [1.261, 4.443, 6.327], [2.227, 3.752, 10.276], [0.442, 7.311, 6.268], [4.636, 9.175, 10.591], [1.574, 8.473, 6.534], [0.241, 3.421, 5.526], [9.214, 2.897, 5.842], [8.798, 5.15, 11.988], [8.537, 1.519, 5.183], [8.112, 7.9, 5.85], [5.745, 7.101, 8.608], [7.882, 7.853, 7.47], [10.353, 6.924, 7.719], [10.079, 3.885, 10.067], [0.478, 1.217, 10.876], [0.298, 7.327, 9.321], [9.392, 1.071, 11.173], [7.634, 6.209, 11.51], [1.099, 6.02, 9.94], [7.291, 6.694, 8.46], [4.309, 4.074, 6.756], [6.324, 9.455, 12.557], [7.902, 9.193, 12.763], [3.362, 9.729, 8.265], [4.557, 2.524, 7.068], [8.149, 4.062, 5.458], [8.451, 0.153, 7.332], [8.473, 1.536, 8.2], [9.971, 7.726, 10.614], [4.005, 10.322, 9.628], [7.405, 5.312, 7.611], [1.416, 8.476, 9.147], [3.285, 7.091, 7.832], [7.002, 2.208, 8.27], [9.685, 7.836, 5.415], [4.842, 8.926, 12.197], [9.762, 3.878, 11.654], [7.842, 6.446, 9.932], [3.519, 4.836, 12.391], [9.102, 2.462, 12.034], [2.256, 9.414, 13.713], [1.862, 1.001, 11.661], [8.799, 1.16, 9.701], [1.408, -0.03, 12.787], [4.376, 4.826, 8.19], [2.303, 3.854, 11.9], [6.166, 5.542, 11.746], [2.436, 2.344, 12.45], [0.988, 4.472, 9.509], [0.984, 4.418, 7.947], [2.956, 0.615, 10.551], [3.762, 9.698, 13.074], [9.368, 2.627, 7.44], [8.48, 9.352, 14.229], [7.318, 6.586, 5.285], [1.026, 5.926, 5.689], [5.529, 4.662, 5.83], [1.904, 10.156, 20.991], [4.317, 6.688, 23.293], [6.805, 1.441, 25.052], [4.318, 10.187, 23.295], [7.018, 3.385, 20.978], [6.847, 6.688, 23.095], [1.6, 6.684, 23.116], [5.622, 4.995, 21.446], [6.804, 4.939, 25.05], [4.005, 1.434, 25.113], [5.941, 1.411, 21.356], [9.244, 8.436, 25.116], [1.559, 4.934, 25.072], [6.804, 8.444, 25.045], [9.574, 3.181, 23.301], [8.022, 7.205, 15.747], [6.987, 10.054, 20.962], [4.31, 8.36, 19.703], [5.61, 8.453, 21.374], [8.699, 2.704, 20.367], [8.635, 10.509, 20.037], [6.846, 10.195, 23.091], [2.856, 6.685, 24.696], [9.925, 5.665, 14.465], [1.681, 6.65, 20.938], [10.014, 1.447, 19.618], [10.692, 1.432, 23.596], [8.853, 8.985, 16.192], [8.097, 10.186, 24.68], [0.346, 5.083, 17.09], [1.601, 10.186, 23.115], [5.86, 10.206, 19.324], [1.362, 2.368, 16.061], [2.856, 3.183, 24.696], [10.698, 6.802, 19.525], [10.689, 4.932, 23.598], [5.804, 6.676, 19.378], [8.097, 6.685, 24.683], [2.856, 10.185, 24.696], [9.574, 10.184, 23.299], [10.94, 8.507, 21.477], [4.17, 3.203, 15.192], [6.849, 3.184, 23.093], [1.91, 3.212, 21.012], [0.76, 3.058, 19.421], [0.599, 10.139, 19.37], [8.097, 3.182, 24.682], [4.004, 8.435, 25.112], [5.436, 4.937, 23.576], [4.352, 4.92, 19.652], [6.943, 6.668, 21.028], [1.601, 3.179, 23.114], [4.32, 3.186, 23.297], [9.723, 8.604, 19.689], [4.479, 1.491, 19.738], [3.185, 6.696, 19.377], [5.434, 8.439, 23.574], [5.437, 1.437, 23.576], [3.076, 1.425, 21.243], [1.56, 8.436, 25.073], [9.243, 4.932, 25.114], [0.476, 4.899, 21.428], [10.69, 8.435, 23.598], [8.16, 8.241, 20.972], [0.499, 1.377, 21.44], [2.972, 4.974, 21.159], [1.561, 1.437, 25.073], [9.247, 1.432, 25.114], [8.526, 8.332, 18.125], [9.574, 6.684, 23.304], [4.003, 4.936, 25.111], [3.35, 10.149, 19.479], [7.36, 10.392, 16.867], [6.575, 6.507, 17.184], [0.076, 6.857, 12.571], [2.747, 5.667, 15.326], [9.734, 6.08, 16.165], [8.404, 5.362, 17.449], [5.641, 10.18, 17.132], [10.482, 7.722, 16.275], [10.154, 0.095, 16.276], [3.335, 3.164, 19.423], [9.809, 4.711, 19.173], [8.052, 5.166, 20.5], [5.578, 5.819, 15.189], [5.148, 8.475, 17.524], [10.148, 1.878, 16.187], [2.935, 8.372, 21.221], [1.627, 7.976, 13.37], [4.612, 5.05, 17.546], [9.438, 2.351, 17.781], [4.19, 4.892, 15.753], [5.062, 10.365, 15.512], [3.249, 1.277, 15.747], [4.566, 1.161, 17.612], [9.213, 2.5, 14.904], [0.744, 4.38, 12.328], [5.799, 3.238, 19.465]]}, "run_times": ["melt and quench of 2 cells with the learned potential PET-MAD, 64 runs (170 atoms): 2,051 to 5,493 s each on 4 vCPUs (AMD EPYC, Intel Xeon).", "r²SCAN relaxation, 128 runs (170 atoms): 131 to 1,350 s each on 16 vCPUs (AMD EPYC, Intel Xeon).", "HSE06 single point, 4 runs (170 atoms): 487 to 845 s each on 16 vCPUs (AMD EPYC, Intel Xeon)."]}